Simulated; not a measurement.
{"formula": "MgAg", "space_group": "Pm-3m", "property": "optical response and colour of a metal", "method": {"name": "r²SCAN", "program": "dft", "known_error": "In our tests on 21 metals, its reflectance near 633 nm missed the measured one by 4 percentage points in the median, but by 19 to 28 in copper, TiN and AuAl₂, and in an earlier test by 38 in VN."}, "notes": ["The spectrum is that of independent particles, without local fields or spin–orbit coupling. The free electrons' damping isn't calculated, but taken as 0.1 eV. The transitions between bands are smeared by 0.1 eV, and their lifetimes, which would smooth peaks and dips, are left out.", "A reflectance is a flat surface's at normal incidence, and the colour is that of its mirror reflection in daylight. They and ε are means over polarisations. The film is free-standing and has that mean ε, and the sunlight is AM1.5G. The sphere is far smaller than the wavelength, and a value for a range is a mean over photon energy. The dip is the lowest clear local minimum from 390 to 750 nm, and its place is only rough.", "r²SCAN puts the filled d bands of Ag too high, so any transitions from them begin too low, in a true metal by some tenths of an eV.", "The lowest plasmon is taken as the first energy at which ε₁ rises through zero with an ε₂ under 2, or under 5 if that zero is sharp. The strongest peak of energy loss can lie far higher. Over 8 eV ε₁ often grazes zero, so the plasmon can be many eV wide, and another zero could have counted. Its energy hasn't been tested against measurement."], "structure": {"cell": {"a": 3.304}, "sites": [["Mg", "1a", 0, 0, 0], ["Ag", "1b", 0.5, 0.5, 0.5]], "relaxed_in": "r²SCAN", "starting_structure": "a calculated one from the Open Quantum Materials Database"}, "values": {"unscreened_plasma_energy_of_free_electrons_eV": 8.62, "lowest_plasmon_eV": 8.05, "interband_onset_eV": null, "reflectance_percent": {"450 nm": 83, "550 nm": 77, "633 nm": 63, "650 nm": 64}, "permittivity_at_633_nm": {"ε1": -8.5, "ε2": 18}, "dip_in_reflectance": {"wavelength_nm": 630, "reflectance_percent": 63}, "interband_ε2": {"0.5 eV": 12, "0.75 eV": 19, "1 eV": 6.7, "1.25 eV": 6.5, "1.5 eV": 8.3, "2 eV": 19, "3 eV": 3.6, "5 eV": 2.3}, "plasmonic_quality_−ε1/ε2_at_633_nm": 0.47, "colour_CIELAB": {"L*": 89, "a*": -6, "b*": -6, "C*": 9}, "sunlight_absorbed_by_an_opaque_piece_percent": 18, "daylight_through_a_10_nm_film_percent": 19, "absorption_of_a_small_sphere_in_water_um2_per_um3": {"400 to 700 nm": 11, "700 to 1350 nm": 3.1}, "mean_interband_ε2_from_800_to_2500_nm": 10}, "ground_state": {"method": "r²SCAN", "program": "dft", "energy_above_hull_meV_per_atom": 0, "magnetic_order": "none"}, "notes_on_the_results": {"notes": ["With the transitions between bands, the lowest plasmon lies at 8.05 eV, where the mean ε₁ rises through zero and ε₂, with the free electrons' part, is 1.1.", "Up to 8 eV, the mean ε₂ of the transitions between bands has local peaks of 20 at 0.7 eV, 23 at 2.1 eV and 3.5 at 4.2 eV. It is already over 1 at 0.3 eV, the lowest energy that is looked at, so no onset is given. A clear window, in which it stays under 1 just above the plasmon, is looked for only where the plasmon lies under 5 eV.", "Between 0.5 and 5 eV, a small sphere of it in water absorbs with its most prominent peak at 4.92 eV, where its cross-section for each volume is 191 μm² per μm³ and ε is −2.6 + 2.4i. The sphere's plasmon needs ε₁ near −3.5 and a small ε₂.", "The remaining notes are on the crystal's structure and ground state.", "The crystal's relaxation began in space group Pmma with 4 atoms in the primitive cell, and ended within 0.03 Å of the higher symmetry of space group Pm-3m."]}, "run_times": {"this_property": ["r²SCAN single point with independent-particle optics (2 atoms, 1,458 k-points, 27 bands, k·p interpolation between the k-points): 13 s on 4 vCPUs (AMD EPYC)."]}}